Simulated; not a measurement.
{"material": "I4/mcm CuAl₂(110) on P6₃/mmc Os(0001)", "family": "joints between two conductors", "design": {"substrate": "Os", "film": "CuAl2", "fit": 1}, "method": "One abrupt interface between two stoichiometric slabs in vacuum, at 0 K, with the film strained to the substrate. Indices are on the axes of each space group's standard setting. Each crystal was relaxed beforehand in r²SCAN+rVV10 in VASP. The learned potential PET-MAD ranked its faces and endings, and with D3 chose the arrangement, and but for magnetic metals and some other magnets set the film's thinning and inner displacements and each slab's far face, which DFT holds as they are. r²SCAN+rVV10 in our DFT code (PAW, 480 eV, dipole correction) relaxed up to 6 Å on each side of the interface, and the same atoms of each slab alone, for up to three pairs of endings. The values are those of the pair with the highest work of separation less the cost of its two cuts, which is the potential's less what the bare slabs gain in DFT.", "check_against_measurements": {"summary": "The works were compared with published values for 30 pairs. The 6 pairs of solid elements, whose values rest on estimated surface energies, were 0.27 J/m² off (root mean square), but the 24 of a metal on a carbide, nitride or boride, mostly measured as liquid drops and then raised by 28% (the median by which the solid metals' calculated surface energies exceed their liquids' measured surface tensions), were 1.3 J/m² too high on average, and their differences hardly beat predicting none (1.15 against 1.26 J/m²). The work functions of 41 faces, nearly all of elements, were 0.31 eV off, and 0.11 eV too low on average. Works between other compounds, and the distance, are unchecked. About a fifth of the library was added after this comparison: most of its magnets, ordered alloys and semimetals, every crystal of over 24 atoms, and those with Pr, Nd or a noble gas.", "properties": {"work of separation": {"bar": "missed, with an error in a change of 1.18 J/m², against a bar of 0.45 and 1.44 for predicting no change", "least_change_taken_as_resolved": "1.45 J/m²"}, "contact potential": {"bar": "missed, with an error in a change of 0.41 eV, against a bar of 0.30 and 0.82 for predicting no change", "least_change_taken_as_resolved": "0.45 eV"}}}, "warnings": ["Nothing tests how far the two crystals would react in time, or whether this interface could be grown. Other faces, endings or oxygen contents can give very different values."], "substrate": {"formula": "Os", "space_group": "P6_3/mmc", "lattice_lengths_A": [2.728, 2.728, 4.315], "face": "(0001)", "cells_in_the_ending": 1, "outer_planes_before_relaxing": "Os, Os at 2.2 Å", "bare_work_function_eV": 5.47}, "film": {"formula": "CuAl2", "space_group": "I4/mcm", "lattice_lengths_A": [5.99, 5.99, 4.791], "face": "(110)", "cells_in_the_ending": 1, "outer_planes_before_relaxing": "Al₂, Al at 1.3 Å, Cu₂ at 2.1 Å, Al at 2.9 Å", "on_the_relaxed_bare_face": "each element's outermost atom lies at a depth of 0.0 Å for Al and 2.2 Å for Cu", "note": "The lattice lengths are the unstrained crystal's, and the bare levels the strained film's.", "bare_work_function_eV": 4.5}, "fit": "1 cell of CuAl₂(110) on 3 of Os(0001), with [1-11] along [1-100], in 19.3 Å² and 36 atoms; the film is strained by −1.4% and −3.4% in the plane and +2.0% along its normal", "values": {"work_of_separation_J_per_m2": 4.71, "shortest_distance_across_A": 2.56, "contact_potential_eV": -0.98}, "standard_errors": {}, "definitions": {"work_of_separation_J_per_m2": "The energy to part the interface into two relaxed slabs, with the film still strained.", "shortest_distance_across_A": "The shortest distance between an atom of the substrate and one of the film.", "contact_potential_eV": "The film's work function less the substrate's, on the bare faces that join."}, "search": ["the learned potential PET-MAD, with D3's dispersion, relaxed 32 placings of 2 pairs of endings, and has a work of separation of 4.67 J/m² for this one", "Os ends, before relaxing and in one cell of its face, in Os, Os at 2.2 Å", "CuAl₂ ends, before relaxing and in one cell of its face, in Al₂, Al at 1.3 Å, Cu₂ at 2.1 Å, Al at 2.9 Å"], "other_endings": ["in the same DFT with CuAl₂ ending in Al, Cu₂ at 0.8 Å, Al at 1.5 Å, Al₂ at 2.9 Å, which ranks 0.72 J/m² behind: contact potential −1.00 eV and work of separation 3.99 J/m², with a bare work function of 4.47 eV for CuAl₂ and Al–Os nearest across (its joined cell's furthest atom, of Al, moved 0.52 Å)"], "bonding": "shortest distance across 2.56 Å (Al–Os, the film's atom first); contacts within 1.17 times their covalent radii and 0.7 Å of both atoms' shortest: Al–Os 46.5 per nm² at 2.56–2.97 Å", "structure": {"cell_A": [[0.0, 4.726, 0.0], [-4.093, -2.363, 0.0], [0.0, 0.0, 38.4]], "symbols": "Os Os Os Os Os Os Os Os Os Os Os Os Os Os Os Os Os Os Al Cu Cu Al Al Al Al Cu Cu Al Al Al Al Cu Cu Al Al Al", "substrate_atoms": 18, "positions_from_the_learned_potential_A": [[-2.72, 1.58, 7.33], [-1.36, 0.79, 9.41], [-2.73, 1.58, 11.59], [-1.36, 0.79, 13.75], [-2.74, 1.57, 15.91], [-1.38, 0.8, 18.03], [-4.09, -0.79, 7.33], [-2.73, 3.15, 9.41], [-4.09, -0.79, 11.59], [-2.73, -1.57, 13.75], [-0.0, 1.58, 15.93], [-2.73, 3.13, 18.04], [-1.36, -0.79, 7.33], [-4.09, 0.79, 9.41], [-1.36, -0.79, 11.59], [-0.0, 3.15, 13.75], [-1.36, 3.94, 15.93], [-4.08, 0.8, 18.08], [-0.86, 2.69, 31.07], [-2.91, -0.86, 30.57], [-0.86, 0.32, 30.57], [-2.91, 1.5, 29.81], [-1.53, -0.87, 28.43], [-0.19, 1.53, 28.43], [-2.9, 1.51, 27.1], [-0.86, 0.33, 26.3], [-2.9, -0.86, 26.3], [-0.86, 2.69, 25.48], [-3.55, 2.67, 24.18], [-2.22, 0.37, 24.18], [-0.65, 2.8, 22.77], [-2.78, -0.92, 22.07], [-0.84, 0.45, 22.07], [-2.74, 1.56, 20.38], [-1.38, -0.8, 20.06], [-0.02, 1.57, 20.05]], "relaxed_positions_A": [[-2.72, 1.58, 7.33], [-1.36, 0.79, 9.41], [-2.73, 1.58, 11.59], [-1.37, 0.79, 13.78], [-2.73, 1.57, 15.91], [-1.39, 0.78, 18.03], [-4.09, -0.79, 7.33], [-2.73, 3.15, 9.41], [-4.09, -0.79, 11.59], [-2.73, -1.58, 13.78], [-0.0, 1.57, 15.92], [-2.74, 3.13, 18.03], [-1.36, -0.79, 7.33], [-4.09, 0.79, 9.41], [-1.36, -0.79, 11.59], [-0.01, 3.15, 13.79], [-1.37, 3.93, 15.92], [-4.09, 0.79, 18.06], [-0.65, 2.81, 31.12], [-2.7, -0.74, 30.61], [-0.65, 0.44, 30.61], [-2.7, 1.62, 29.85], [-1.32, -0.75, 28.48], [0.02, 1.65, 28.48], [-2.69, 1.63, 27.14], [-0.65, 0.45, 26.34], [-2.69, -0.73, 26.34], [-0.65, 2.81, 25.53], [-3.37, 2.75, 24.22], [-2.07, 0.45, 24.21], [-0.78, 2.71, 22.81], [-2.78, -0.76, 22.09], [-0.7, 0.34, 22.09], [-2.78, 1.54, 20.54], [-1.4, -0.82, 20.06], [-0.04, 1.56, 20.06]], "largest_force_eV_per_A": 0.014}, "run_times": ["structure search with the learned potential PET-MAD and D3 (36 atoms): 91 s on 16 vCPUs (AMD EPYC).", "r²SCAN+rVV10 relaxation of a slab in our DFT code, 5 runs (18 to 36 atoms): 26 to 99 s each on 16 vCPUs (Intel Xeon).", "r²SCAN+rVV10 single point of a slab in our DFT code, 5 runs (18 to 36 atoms): 24 to 73 s each on 16 vCPUs (AMD EPYC, Intel Xeon)."]}